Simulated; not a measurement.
{"material": "amorphous Dy₀.₆Si₀.₄O₁.₇ on SiGe₃", "family": "amorphous insulators on silicon, germanium and other cubic channels", "design": {"channel": "SiGe3", "host": "Dy", "guest": "Si", "share": 0.4, "nitrogen": 0}, "what": "one periodic stack of amorphous Dy₀.₆Si₀.₄O₁.₇ and SiGe₃(001), with two interfaces", "formula": "Dy28Ge64O96Si43", "method": "A stack is periodic, with two abrupt interfaces on SiGe₃(001), and has no native oxide, interlayer, hydrogen or fixed charge. The insulator has just enough extra anions to take the electrons of the faces' cut bonds. The channel is an unstrained, ordered cell of eight atoms, and not a random alloy. The insulator was melted and quenched between the faces by the learned potential PET-MAD, with every mass set to 25 u, under restraints that keep the channel whole, its back bonds free of anions, the anions apart and the film unpolarised. Then r²SCAN relaxed it for up to about eight steps at one k-point, with the channel's inner planes held, and lined up the two sides by the potentials at their atoms. The insulator's edges are medians over 6 cells of the glass alone, which PET-MAD quenched and r²SCAN relaxed. They are from PBE0 with 1/ε∞ of exact exchange, in one snapshot of PET-MAD's zero-point and 300 K vibrations. The channel's edges are HSE06's at r²SCAN's lattice, with the valence edge raised as spin–orbit coupling raises r²SCAN's. The code is our DFT code, but for the channel's lattice and spin–orbit shift and the glass's ε∞, which are VASP's.", "check_against_measurements": {"summary": "This method failed its check, against internal photoemission from one group on 12 channels and photoemission from seven groups on silicon. Between channels, a change in the insulator's conduction edge over the channel's valence edge was 0.68 eV off (root mean square), where 0.5 was allowed and predicting no change gives 0.70. A change of insulator was 0.69 eV off for electrons, against 0.64, and 0.87 for holes, against 0.92. Without silica, both were about twice as far off as predicting no change. Against internal photoemission, the conduction edges of insulators other than silica lay 0.5 eV too low on silicon, on average, and 0.5 eV too high on germanium. Barriers for holes were 0.7 eV too high on average, and Al₂O₃'s and HfO₂'s on silicon 0.9 to 2.3 eV too high. Nine of the alloy channels weren't compared, SiGe among them. The channel's gap, which the barrier for electrons subtracts, is unchecked, as are the density, the permittivity and the bonds.", "properties": {}}, "known_limit": "Where our DFT code holds a lanthanide's 4f shell in the core, it uses pslibrary's PAW files with an added f projector. That projector was set by agreement with VASP, so a repeat in VASP isn't wholly independent.", "caveats": ["The potential feels no long-range field, and it sets where the ions near the interface end up, and so the interface's dipole. Melting eight pairs again in r²SCAN moved their mean barriers by up to 0.7 eV, and the standard errors leave that out.", "A stack has a gap if r²SCAN gives it over 0.3 eV at its one k-point. The others are averaged in, and the mean is unsound if they are the majority.", "The learned potential treated Dy as Y. DFT has Dy with its 4f shell in the core, so the edges leave out any 4f levels.", "By our own rule, a cell is partly crystallised if its cations' strongest Bragg peak is over half a perfect crystal's. Glassy ones have 0.15 to 0.4 of it, and some lie between.", "The hybrid's gaps of these glasses can miss those of real films by about 2 eV either way. Silica's is 9.9 eV against a measured 8.9 (Afanas'ev and Stesmans, 2000)."], "this_stack": {"electron_barrier_ev": 3.041, "hole_barrier_ev": 3.057, "r2scan_gap_at_one_k_point_ev": 1.212}, "mean_of_all_stacks": {"electron_barrier_ev": 2.967, "hole_barrier_ev": 3.135, "percent_with_a_gap": 60.0}, "partly_crystallised": false, "strongest_bragg_peak_of_the_cations": 0.183, "mean_atom_of_the_channel_faces": {"bonds_to_insulator_anions": 2.0, "bonds_to_insulator_cations": 0.0, "bonds_along_the_face": 0.0, "share_with_under_four_bonds": 0.0}, "largest_force_left_ev_angstrom": 0.039, "quench_ps": 13.8, "structure_from_learned_potential": {"lattice_angstrom": [[11.229, 0.0, 0.0], [0.0, 11.229, 0.0], [0.0, 0.0, 31.766]], "sites_fractional": [["Ge", 0.9813, 0.9923, 0.4469], ["Ge", 0.2722, 0.2659, 0.4314], ["Ge", 0.9788, 0.4823, 0.4333], ["Ge", 0.2743, 0.7866, 0.4507], ["Ge", 0.4909, 0.9967, 0.4332], ["Ge", 0.7647, 0.2684, 0.4412], ["Ge", 0.4847, 0.4661, 0.4384], ["Ge", 0.7797, 0.7638, 0.4465], ["Ge", 0.3776, 0.1264, 0.3888], ["Ge", 0.3687, 0.6243, 0.4031], ["Ge", 0.8733, 0.1227, 0.3985], ["Ge", 0.8742, 0.6322, 0.3948], ["Si", 0.1238, 0.3745, 0.3933], ["Si", 0.1288, 0.8855, 0.4031], ["Si", 0.6285, 0.372, 0.3941], ["Si", 0.6394, 0.8755, 0.3999], ["Si", 0.2451, 0.9978, 0.3534], ["Si", 0.2487, 0.5033, 0.3547], ["Si", 0.7504, 0.9994, 0.3544], ["Si", 0.7488, 0.5028, 0.3533], ["Ge", 0.9997, 0.2466, 0.3532], ["Ge", 0.0089, 0.7584, 0.3555], ["Ge", 0.5065, 0.2532, 0.3502], ["Ge", 0.5034, 0.75, 0.3576], ["Ge", 0.1264, 0.1236, 0.3093], ["Ge", 0.3736, 0.3764, 0.3093], ["Ge", 0.1264, 0.6236, 0.3093], ["Ge", 0.3736, 0.8764, 0.3093], ["Ge", 0.6264, 0.1236, 0.3093], ["Ge", 0.8736, 0.3764, 0.3093], ["Ge", 0.6264, 0.6236, 0.3093], ["Ge", 0.8736, 0.8764, 0.3093], ["Ge", 0.0014, 0.9986, 0.2641], ["Ge", 0.2486, 0.2514, 0.2641], ["Ge", 0.0014, 0.4986, 0.2641], ["Ge", 0.2486, 0.7514, 0.2641], ["Ge", 0.5014, 0.9986, 0.2641], ["Ge", 0.7486, 0.2514, 0.2641], ["Ge", 0.5014, 0.4986, 0.2641], ["Ge", 0.7486, 0.7514, 0.2641], ["Ge", 0.3736, 0.1236, 0.2199], ["Ge", 0.3736, 0.6236, 0.2199], ["Ge", 0.8736, 0.1236, 0.2199], ["Ge", 0.8736, 0.6236, 0.2199], ["Si", 0.1264, 0.3764, 0.2199], ["Si", 0.1264, 0.8764, 0.2199], ["Si", 0.6264, 0.3764, 0.2199], ["Si", 0.6264, 0.8764, 0.2199], ["Si", 0.2486, 0.9986, 0.1767], ["Si", 0.2486, 0.4986, 0.1767], ["Si", 0.7486, 0.9986, 0.1767], ["Si", 0.7486, 0.4986, 0.1767], ["Ge", 0.0014, 0.2514, 0.1767], ["Ge", 0.0014, 0.7514, 0.1767], ["Ge", 0.5014, 0.2514, 0.1767], ["Ge", 0.5014, 0.7514, 0.1767], ["Ge", 0.1264, 0.1236, 0.1326], ["Ge", 0.3736, 0.3764, 0.1326], ["Ge", 0.1264, 0.6236, 0.1326], ["Ge", 0.3736, 0.8764, 0.1326], ["Ge", 0.6264, 0.1236, 0.1326], ["Ge", 0.8736, 0.3764, 0.1326], ["Ge", 0.6264, 0.6236, 0.1326], ["Ge", 0.8736, 0.8764, 0.1326], ["Ge", 0.0005, 0.9935, 0.0854], ["Ge", 0.2492, 0.251, 0.0872], ["Ge", 0.0042, 0.4975, 0.0865], ["Ge", 0.2536, 0.7494, 0.0881], ["Ge", 0.4998, 0.0055, 0.0871], ["Ge", 0.7491, 0.2513, 0.0817], ["Ge", 0.5084, 0.4978, 0.0865], ["Ge", 0.7622, 0.7418, 0.0849], ["Ge", 0.3732, 0.136, 0.0396], ["Ge", 0.3774, 0.6196, 0.0444], ["Ge", 0.8704, 0.1067, 0.0383], ["Ge", 0.8944, 0.6145, 0.0346], ["Si", 0.1306, 0.3768, 0.0439], ["Si", 0.1365, 0.8733, 0.043], ["Si", 0.6379, 0.3999, 0.0357], ["Si", 0.6311, 0.8748, 0.0495], ["Si", 0.2801, 0.9735, 0.0015], ["Si", 0.2544, 0.4998, 0.0011], ["Si", 0.7228, 0.9872, 0.9974], ["Si", 0.758, 0.5277, 0.9823], ["Ge", 0.0072, 0.2424, 0.003], ["Ge", 0.0648, 0.7186, 0.9942], ["Ge", 0.4668, 0.3113, 0.999], ["Ge", 0.4965, 0.7687, 0.0046], ["O", 0.1919, 0.2901, 0.7417], ["Dy", 0.2593, 0.7278, 0.654], ["Si", 0.3328, 0.0434, 0.9109], ["Si", 0.6711, 0.9072, 0.6428], ["O", 0.4708, 0.281, 0.8357], ["O", 0.8733, 0.6878, 0.8116], ["O", 0.7534, 0.8924, 0.9594], ["Dy", 0.4895, 0.8148, 0.7271], ["Dy", 0.5332, 0.6392, 0.6157], ["O", 0.6732, 0.4117, 0.8626], ["O", 0.042, 0.2178, 0.6772], ["O", 0.9479, 0.424, 0.8651], ["O", 0.9154, 0.7811, 0.733], ["O", 0.2427, 0.8465, 0.5887], ["Dy", 0.8022, 0.5768, 0.8646], ["Si", 0.1259, 0.0993, 0.6736], ["Dy", 0.7337, 0.4433, 0.5217], ["O", 0.9119, 0.3028, 0.9659], ["O", 0.6228, 0.0828, 0.9794], ["Dy", 0.6011, 0.3343, 0.6124], ["O", 0.3208, 0.4142, 0.6705], ["O", 0.369, 0.3668, 0.4584], ["Si", 0.0772, 0.7655, 0.8985], ["O", 0.4072, 0.0158, 0.7493], ["O", 0.3351, 0.569, 0.6083], ["O", 0.4441, 0.7066, 0.7855], ["O", 0.7513, 0.6926, 0.495], ["O", 0.1831, 0.7033, 0.7998], ["Si", 0.7985, 0.8552, 0.7194], ["Dy", 0.8646, 0.5875, 0.7494], ["O", 0.2073, 0.4802, 0.8217], ["Si", 0.6803, 0.7743, 0.9414], ["O", 0.1435, 0.4016, 0.6202], ["Dy", 0.1282, 0.4421, 0.6983], ["O", 0.8327, 0.2445, 0.8299], ["Si", 0.1373, 0.2308, 0.9232], ["Dy", 0.8352, 0.2899, 0.9051], ["O", 0.0316, 0.1844, 0.8917], ["O", 0.2208, 0.0987, 0.6355], ["O", 0.408, 0.8672, 0.4446], ["O", 0.054, 0.5533, 0.7578], ["O", 0.6601, 0.9713, 0.5284], ["O", 0.7646, 0.3182, 0.5719], ["O", 0.8076, 0.2401, 0.7282], ["Dy", 0.7006, 0.8247, 0.8239], ["O", 0.9441, 0.1631, 0.5956], ["O", 0.3089, 0.9744, 0.8671], ["Dy", 0.071, 0.0005, 0.5882], ["O", 0.0738, 0.3081, 0.5079], ["O", 0.3616, 0.4233, 0.9762], ["O", 0.5891, 0.5007, 0.5674], ["Si", 0.075, 0.453, 0.5213], ["Si", 0.5838, 0.1413, 0.9346], ["Dy", 0.3964, 0.5131, 0.5384], ["Dy", 0.6463, 0.3383, 0.7926], ["O", 0.1676, 0.5945, 0.9752], ["O", 0.4409, 0.5796, 0.8565], ["Si", 0.2853, 0.4346, 0.6216], ["O", 0.2711, 0.9806, 0.9504], ["O", 0.0131, 0.0803, 0.4933], ["Dy", 0.5289, 0.134, 0.7094], ["O", 0.2586, 0.166, 0.9029], ["O", 0.8804, 0.8801, 0.4661], ["O", 0.6852, 0.811, 0.7483], ["Dy", 0.3281, 0.7875, 0.8382], ["O", 0.5207, 0.2726, 0.9455], ["O", 0.4751, 0.0659, 0.9127], ["O", 0.2308, 0.1927, 0.8112], ["O", 0.5208, 0.9004, 0.8288], ["O", 0.7689, 0.8275, 0.6697], ["O", 0.6902, 0.1605, 0.9033], ["Si", 0.3355, 0.8272, 0.5495], ["O", 0.8527, 0.4017, 0.4547], ["O", 0.1648, 0.3698, 0.9216], ["O", 0.5072, 0.4827, 0.7836], ["O", 0.0307, 0.3275, 0.794], ["O", 0.5487, 0.4951, 0.4873], ["O", 0.0295, 0.997, 0.6574], ["Dy", 0.7645, 0.8237, 0.5477], ["O", 0.2094, 0.7065, 0.8898], ["O", 0.7307, 0.0292, 0.6237], ["O", 0.7736, 0.4748, 0.9357], ["O", 0.5413, 0.1504, 0.5593], ["Dy", 0.1286, 0.5179, 0.8834], ["O", 0.5641, 0.9404, 0.6758], ["O", 0.9871, 0.6536, 0.8899], ["Si", 0.12, 0.2214, 0.7779], ["O", 0.1326, 0.6166, 0.6703], ["O", 0.3813, 0.8757, 0.0089], ["O", 0.1883, 0.0596, 0.7178], ["Dy", 0.3642, 0.155, 0.5962], ["O", 0.9023, 0.9396, 0.5611], ["Dy", 0.7859, 0.1235, 0.5563], ["Dy", 0.4736, 0.4818, 0.7084], ["Dy", 0.1266, 0.056, 0.8476], ["Dy", 0.4697, 0.0769, 0.8176], ["O", 0.2805, 0.5219, 0.747], ["Dy", 0.8289, 0.1007, 0.7811], ["Si", 0.7969, 0.3641, 0.7013], ["O", 0.7187, 0.7487, 0.8937], ["O", 0.9162, 0.4458, 0.6949], ["Si", 0.1243, 0.1727, 0.5067], ["O", 0.6998, 0.4473, 0.7259], ["O", 0.4951, 0.1949, 0.6467], ["O", 0.5371, 0.7923, 0.9497], ["O", 0.2176, 0.9316, 0.7895], ["O", 0.8546, 0.9354, 0.8115], ["O", 0.5025, 0.0762, 0.4807], ["O", 0.4522, 0.6816, 0.6796], ["Dy", 0.9519, 0.3515, 0.6097], ["O", 0.827, 0.4505, 0.7968], ["O", 0.7035, 0.6619, 0.974], ["Si", 0.2678, 0.9621, 0.7428], ["O", 0.6421, 0.8109, 0.6046], ["O", 0.9575, 0.4659, 0.5515], ["O", 0.1236, 0.1766, 0.9708], ["O", 0.3688, 0.3524, 0.5885], ["O", 0.4267, 0.7149, 0.5532], ["O", 0.4172, 0.9553, 0.5475], ["O", 0.1851, 0.125, 0.5493], ["O", 0.6495, 0.635, 0.8196], ["Si", 0.1818, 0.5695, 0.7812], ["Dy", 0.0065, 0.8145, 0.7962], ["O", 0.729, 0.2439, 0.494], ["O", 0.0633, 0.8737, 0.8645], ["Si", 0.5119, 0.6022, 0.8123], ["O", 0.0464, 0.5353, 0.479], ["O", 0.254, 0.8091, 0.5059], ["O", 0.626, 0.1327, 0.7809], ["O", 0.2918, 0.849, 0.7121], ["O", 0.2074, 0.4905, 0.5334], ["Si", 0.9157, 0.3598, 0.8203], ["Dy", 0.3388, 0.3537, 0.7867], ["Si", 0.5302, 0.0352, 0.5289], ["O", 0.7755, 0.3067, 0.6538], ["Dy", 0.8682, 0.1156, 0.6671], ["O", 0.0555, 0.8054, 0.9473], ["O", 0.0343, 0.1048, 0.784], ["O", 0.4778, 0.2972, 0.7394], ["Dy", 0.5035, 0.4029, 0.8862], ["O", 0.8143, 0.9991, 0.7204], ["O", 0.2179, 0.1608, 0.4678], ["O", 0.5752, 0.4834, 0.6517]]}, "structure_after_r2scan": {"lattice_angstrom": [[11.229, 0.0, 0.0], [0.0, 11.229, 0.0], [0.0, 0.0, 31.766]], "sites_fractional": [["Ge", 0.9791, 0.9879, 0.4452], ["Ge", 0.2679, 0.2688, 0.435], ["Ge", 0.9703, 0.48, 0.4356], ["Ge", 0.2729, 0.7855, 0.4493], ["Ge", 0.4843, 0.9938, 0.4346], ["Ge", 0.759, 0.2646, 0.4419], ["Ge", 0.4823, 0.4669, 0.4395], ["Ge", 0.7746, 0.7658, 0.4453], ["Ge", 0.3727, 0.1284, 0.3912], ["Ge", 0.367, 0.6231, 0.4035], ["Ge", 0.8717, 0.1227, 0.3988], ["Ge", 0.8711, 0.6305, 0.3955], ["Si", 0.1194, 0.3747, 0.3959], ["Si", 0.1288, 0.8838, 0.4027], ["Si", 0.6238, 0.3694, 0.3952], ["Si", 0.635, 0.8781, 0.4002], ["Si", 0.2446, 0.9987, 0.3533], ["Si", 0.2465, 0.5013, 0.3551], ["Si", 0.7489, 0.999, 0.354], ["Si", 0.7465, 0.5, 0.3535], ["Ge", 0.9996, 0.247, 0.3534], ["Ge", 0.0071, 0.7562, 0.3551], ["Ge", 0.5036, 0.2508, 0.3504], ["Ge", 0.5015, 0.7504, 0.3574], ["Ge", 0.1264, 0.1236, 0.3093], ["Ge", 0.3736, 0.3764, 0.3093], ["Ge", 0.1264, 0.6236, 0.3093], ["Ge", 0.3736, 0.8764, 0.3093], ["Ge", 0.6264, 0.1236, 0.3093], ["Ge", 0.8736, 0.3764, 0.3093], ["Ge", 0.6264, 0.6236, 0.3093], ["Ge", 0.8736, 0.8764, 0.3093], ["Ge", 0.0014, 0.9986, 0.2641], ["Ge", 0.2486, 0.2514, 0.2641], ["Ge", 0.0014, 0.4986, 0.2641], ["Ge", 0.2486, 0.7514, 0.2641], ["Ge", 0.5014, 0.9986, 0.2641], ["Ge", 0.7486, 0.2514, 0.2641], ["Ge", 0.5014, 0.4986, 0.2641], ["Ge", 0.7486, 0.7514, 0.2641], ["Ge", 0.3736, 0.1236, 0.2199], ["Ge", 0.3736, 0.6236, 0.2199], ["Ge", 0.8736, 0.1236, 0.2199], ["Ge", 0.8736, 0.6236, 0.2199], ["Si", 0.1264, 0.3764, 0.2199], ["Si", 0.1264, 0.8764, 0.2199], ["Si", 0.6264, 0.3764, 0.2199], ["Si", 0.6264, 0.8764, 0.2199], ["Si", 0.2486, 0.9986, 0.1767], ["Si", 0.2486, 0.4986, 0.1767], ["Si", 0.7486, 0.9986, 0.1767], ["Si", 0.7486, 0.4986, 0.1767], ["Ge", 0.0014, 0.2514, 0.1767], ["Ge", 0.0014, 0.7514, 0.1767], ["Ge", 0.5014, 0.2514, 0.1767], ["Ge", 0.5014, 0.7514, 0.1767], ["Ge", 0.1264, 0.1236, 0.1326], ["Ge", 0.3736, 0.3764, 0.1326], ["Ge", 0.1264, 0.6236, 0.1326], ["Ge", 0.3736, 0.8764, 0.1326], ["Ge", 0.6264, 0.1236, 0.1326], ["Ge", 0.8736, 0.3764, 0.1326], ["Ge", 0.6264, 0.6236, 0.1326], ["Ge", 0.8736, 0.8764, 0.1326], ["Ge", 0.9964, 0.9947, 0.0859], ["Ge", 0.2463, 0.2515, 0.0882], ["Ge", 0.0007, 0.4993, 0.0875], ["Ge", 0.2512, 0.7509, 0.0888], ["Ge", 0.4974, 0.0062, 0.0876], ["Ge", 0.7464, 0.2505, 0.0822], ["Ge", 0.5067, 0.4987, 0.0872], ["Ge", 0.7627, 0.74, 0.0858], ["Ge", 0.3671, 0.1344, 0.0404], ["Ge", 0.3721, 0.6179, 0.0456], ["Ge", 0.8629, 0.1038, 0.0381], ["Ge", 0.8886, 0.612, 0.0345], ["Si", 0.1214, 0.3735, 0.0459], ["Si", 0.1289, 0.8716, 0.044], ["Si", 0.6316, 0.3968, 0.0358], ["Si", 0.6274, 0.8698, 0.0514], ["Si", 0.2737, 0.9711, 0.0043], ["Si", 0.245, 0.4964, 0.0046], ["Si", 0.7126, 0.9815, 0.9988], ["Si", 0.7483, 0.5247, 0.9837], ["Ge", 0.9959, 0.244, 0.0042], ["Ge", 0.0575, 0.7165, 0.9958], ["Ge", 0.4578, 0.307, 0.0014], ["Ge", 0.4897, 0.7678, 0.0073], ["O", 0.1708, 0.2752, 0.743], ["Dy", 0.2388, 0.7138, 0.6525], ["Si", 0.3178, 0.0364, 0.913], ["Si", 0.6478, 0.8907, 0.6431], ["O", 0.4522, 0.2672, 0.8347], ["O", 0.8503, 0.6702, 0.8111], ["O", 0.7434, 0.8889, 0.9602], ["Dy", 0.4654, 0.799, 0.7265], ["Dy", 0.5111, 0.6237, 0.6156], ["O", 0.6563, 0.3984, 0.8649], ["O", 0.0215, 0.2025, 0.6782], ["O", 0.9272, 0.4148, 0.8649], ["O", 0.8886, 0.7664, 0.7344], ["O", 0.2222, 0.8347, 0.5875], ["Dy", 0.7797, 0.567, 0.8653], ["Si", 0.1043, 0.0836, 0.6742], ["Dy", 0.7217, 0.429, 0.5228], ["O", 0.8986, 0.305, 0.9678], ["O", 0.609, 0.0753, 0.9827], ["Dy", 0.577, 0.3207, 0.6122], ["O", 0.2999, 0.3976, 0.6699], ["O", 0.3616, 0.3747, 0.4617], ["Si", 0.0578, 0.755, 0.8986], ["O", 0.3879, 0.0058, 0.7452], ["O", 0.3164, 0.5543, 0.6086], ["O", 0.4204, 0.6937, 0.7878], ["O", 0.7407, 0.6971, 0.4936], ["O", 0.1536, 0.6921, 0.7974], ["Si", 0.7721, 0.8408, 0.7206], ["Dy", 0.8441, 0.57, 0.7485], ["O", 0.184, 0.4698, 0.8196], ["Si", 0.6695, 0.77, 0.9427], ["O", 0.1222, 0.3863, 0.6208], ["Dy", 0.1078, 0.4236, 0.6971], ["O", 0.8125, 0.2308, 0.8319], ["Si", 0.1252, 0.2284, 0.9246], ["Dy", 0.8171, 0.2862, 0.907], ["O", 0.0178, 0.1791, 0.8944], ["O", 0.2036, 0.0825, 0.6379], ["O", 0.4108, 0.8608, 0.4495], ["O", 0.0312, 0.5321, 0.7559], ["O", 0.6413, 0.96, 0.5296], ["O", 0.7444, 0.3063, 0.5741], ["O", 0.7903, 0.2261, 0.7299], ["Dy", 0.6667, 0.8138, 0.8243], ["O", 0.9219, 0.1506, 0.5977], ["O", 0.288, 0.9662, 0.8702], ["Dy", 0.0494, 0.9916, 0.5875], ["O", 0.0534, 0.298, 0.5088], ["O", 0.349, 0.4152, 0.9802], ["O", 0.5675, 0.4853, 0.5684], ["Si", 0.0563, 0.4413, 0.5237], ["Si", 0.5689, 0.1325, 0.9376], ["Dy", 0.3795, 0.4995, 0.5371], ["Dy", 0.6247, 0.323, 0.7924], ["O", 0.1599, 0.5935, 0.9794], ["O", 0.4166, 0.5495, 0.8564], ["Si", 0.2643, 0.4199, 0.6208], ["O", 0.2576, 0.9753, 0.9535], ["O", 0.0151, 0.0679, 0.4928], ["Dy", 0.5156, 0.1205, 0.7082], ["O", 0.2456, 0.1605, 0.9051], ["O", 0.8784, 0.8777, 0.4646], ["O", 0.6586, 0.7986, 0.7498], ["Dy", 0.2992, 0.784, 0.8355], ["O", 0.5066, 0.2644, 0.948], ["O", 0.4599, 0.0569, 0.9165], ["O", 0.2142, 0.1786, 0.8121], ["O", 0.49, 0.8934, 0.8283], ["O", 0.7426, 0.8104, 0.6712], ["O", 0.6778, 0.1517, 0.9075], ["Si", 0.3163, 0.8153, 0.5486], ["O", 0.8425, 0.3994, 0.4562], ["O", 0.1521, 0.3675, 0.9216], ["O", 0.4887, 0.4707, 0.7823], ["O", 0.0108, 0.3096, 0.796], ["O", 0.5458, 0.4906, 0.4888], ["O", 0.0082, 0.9826, 0.6569], ["Dy", 0.7452, 0.8131, 0.5487], ["O", 0.1887, 0.6958, 0.8884], ["O", 0.7094, 0.0127, 0.6252], ["O", 0.7593, 0.4714, 0.9369], ["O", 0.5248, 0.1372, 0.5616], ["Dy", 0.108, 0.5083, 0.8804], ["O", 0.5394, 0.9233, 0.6755], ["O", 0.9659, 0.645, 0.8905], ["Si", 0.1005, 0.205, 0.7792], ["O", 0.1154, 0.6011, 0.6711], ["O", 0.3799, 0.8792, 0.0121], ["O", 0.1592, 0.0419, 0.7197], ["Dy", 0.343, 0.1412, 0.5968], ["O", 0.8804, 0.9348, 0.5607], ["Dy", 0.7639, 0.112, 0.5574], ["Dy", 0.4507, 0.4662, 0.7077], ["Dy", 0.1069, 0.0484, 0.8511], ["Dy", 0.4356, 0.0674, 0.8132], ["O", 0.2597, 0.5091, 0.7458], ["Dy", 0.8059, 0.0871, 0.7827], ["Si", 0.775, 0.3464, 0.7012], ["O", 0.7015, 0.7421, 0.8947], ["O", 0.8939, 0.4268, 0.6911], ["Si", 0.1153, 0.1673, 0.5082], ["O", 0.6812, 0.4321, 0.7261], ["O", 0.4715, 0.1826, 0.6474], ["O", 0.5269, 0.7875, 0.9523], ["O", 0.2154, 0.9233, 0.7908], ["O", 0.8244, 0.9203, 0.8129], ["O", 0.4888, 0.0733, 0.4825], ["O", 0.4292, 0.6656, 0.6798], ["Dy", 0.9273, 0.3388, 0.6119], ["O", 0.805, 0.4352, 0.7969], ["O", 0.6963, 0.6603, 0.9762], ["Si", 0.2496, 0.9491, 0.7418], ["O", 0.621, 0.795, 0.6049], ["O", 0.9368, 0.4512, 0.5535], ["O", 0.1131, 0.1783, 0.9727], ["O", 0.3499, 0.338, 0.5884], ["O", 0.4047, 0.7009, 0.5531], ["O", 0.3987, 0.9436, 0.5479], ["O", 0.1666, 0.121, 0.5526], ["O", 0.6224, 0.6233, 0.8234], ["Si", 0.1582, 0.5579, 0.7788], ["Dy", 0.9752, 0.8023, 0.7977], ["O", 0.7233, 0.236, 0.4949], ["O", 0.0434, 0.8642, 0.8648], ["Si", 0.4869, 0.5858, 0.8133], ["O", 0.0305, 0.5294, 0.483], ["O", 0.239, 0.7995, 0.5041], ["O", 0.6048, 0.1186, 0.7821], ["O", 0.2691, 0.8334, 0.7123], ["O", 0.1886, 0.4748, 0.5374], ["Si", 0.8941, 0.3459, 0.8208], ["Dy", 0.3181, 0.3437, 0.7869], ["Si", 0.5118, 0.0246, 0.5299], ["O", 0.7457, 0.283, 0.6554], ["Dy", 0.8469, 0.0994, 0.6678], ["O", 0.0427, 0.7964, 0.9478], ["O", 0.0156, 0.0876, 0.7877], ["O", 0.4575, 0.2808, 0.7402], ["Dy", 0.4839, 0.384, 0.8864], ["O", 0.7896, 0.9847, 0.7216], ["O", 0.2223, 0.167, 0.474], ["O", 0.5565, 0.4699, 0.6523]]}, "definitions": "The barrier for holes is the channel's valence edge less the insulator's, and that for electrons is the insulator's conduction edge less the channel's. By our own rule, the glass's valence edge passes over one filled level for every 20 anions, which in oxides usually puts it 0.2 to 0.7 eV under the highest, and with nitrogen can put it further. Its conduction edge passes over up to as many empty levels that are spread over fewer than ten atoms.", "run_times": ["r²SCAN and HSE06 on the channel's crystal in our DFT code (8 atoms): 227 s on 16 vCPUs (AMD EPYC).", "melt, quench and vibrations of the glass with PET-MAD, 6 runs (108 atoms): 1,056 to 2,107 s each on 4 vCPUs (AMD EPYC, Intel Xeon).", "r²SCAN relaxation of the glass in our DFT code, 6 runs (108 atoms): 201 to 553 s each on 16 vCPUs (AMD EPYC, Intel Xeon).", "levels of the glass in our DFT code, once with HSE06 and twice with dielectric-dependent PBE0, 6 runs (108 atoms): 202 to 467 s each on 16 vCPUs (AMD EPYC, Intel Xeon).", "melt and quench of the insulator on the channel with PET-MAD, 10 runs (231 atoms): 1,111 to 1,419 s each on 16 vCPUs (AMD EPYC, Intel Xeon).", "r²SCAN relaxation of the stack in our DFT code, 10 runs (231 atoms): 155 to 488 s each on 16 vCPUs (AMD EPYC, Intel Xeon)."]}